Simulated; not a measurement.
{"formula": "LiSi2N3", "space_group": "Cmc2_1", "property": "dielectric response", "method": {"name": "r²SCAN perturbation theory, at 0 K", "program": "dft", "known_error": "In our tests against measurements, in r²SCAN, electronic permittivities of main-group and closed-shell compounds were typically 4% too high (65 crystals), and static ones under 20 were 4% off (85, mostly measured at room temperature)."}, "notes": ["The indices and the reflectance, at normal incidence, hold well below the gap and above the vibrations, and the polarisability is by Clausius and Mossotti's relation. A single permittivity is a mean over directions, and the single index and the reflectance follow from the mean electronic permittivity. The principal indices are listed lowest first, and the birefringence is their spread.", "Tensors have x along a and y in the plane of a and b, and a Born tensor is that of the atom at its site's listed position, with a row for each direction of the field. An element's sites are numbered in the structure's order.", "The listed frequencies are harmonic, at Γ and transverse, with each degenerate set given once. Stability away from Γ wasn't calculated.", "The static permittivity is for a cell that keeps its shape, so it leaves out any part from a piezoelectric strain.", "The remaining notes are on the crystal's structure and ground state.", "The gap in r²SCAN is typically 20 to 30% too narrow, by our tests."], "values": {"static_permittivity": 8.44, "electronic_permittivity": 4.02, "ionic_permittivity": 4.42, "refractive_index": 2.0, "principal_refractive_indices": [1.977, 2.019, 2.019], "birefringence": 0.042, "reflectance_below_the_gap": 0.112, "electronic_polarisability_Å3_per_formula_unit": 6.96, "static_permittivity_tensor": [[8.07, 0, 0], [0, 7.74, 0], [0, 0, 9.5]], "electronic_permittivity_tensor": [[4.07, 0, 0], [0, 3.91, 0], [0, 0, 4.08]], "born_charges_e": [{"site": "Li", "mean": 1.03, "tensor": [[0.98, 0, 0], [0, 1.03, 0.01], [0, 0.03, 1.07]]}, {"site": "Si", "mean": 3.25, "tensor": [[3.42, 0.2, -0.11], [-0.26, 3.08, -0.08], [0.13, -0.02, 3.26]]}, {"site": "N1", "mean": -2.45, "tensor": [[-3.44, 0, 0], [0, -1.95, 0.11], [0, 0.04, -1.94]]}, {"site": "N2", "mean": -2.54, "tensor": [[-2.19, 0.44, 0.35], [0.58, -2.62, 0.12], [0.26, 0.19, -2.82]]}], "infrared_active_frequencies_cm-1": [269, 317, 323, 355, 371, 389, 402, 433, 439, 446, 458, 492, 554, 558, 608, 684, 730, 772, 813, 836, 850, 872, 915, 920, 1078], "permittivity_that_each_adds": [0.06, 0.47, 0.0, 0.0, 0.02, 0.41, 0.03, 0.0, 0.16, 0.27, 0.29, 0.25, 0.12, 0.3, 0.01, 0.01, 0.09, 0.01, 0.64, 0.24, 0.58, 0.08, 0.0, 0.13, 0.25], "other_optical_frequencies_cm-1": [291, 380, 436, 448, 603, 845, 911, 1079], "highest_polar_longitudinal_frequency_cm-1": 1224}, "structure": {"cell": {"a": 9.206, "b": 5.286, "c": 4.778}, "sites": [["Li", "4a", 0, 0.159, 0], ["Si", "8b", 0.1658, 0.3366, 0.4875], ["N", "4a", 0, 0.2255, 0.5666], ["N", "8b", 0.1981, 0.3606, 0.126]], "relaxed_in": "r²SCAN", "starting_structure": "a calculated one from the Materials Project"}, "ground_state": {"method": "r²SCAN", "program": "dft", "energy_above_hull_meV_per_atom": 0, "magnetic_order": "none"}, "notes_on_the_results": {"notes": ["Of the 4.42 that the ions add to the mean permittivity, 0.64 comes from the vibration at 813 cm⁻¹ (kinetic energy 69% N and 31% Si), 0.58 from that at 850 cm⁻¹ (74% N and 26% Si) and 0.47 from that at 317 cm⁻¹ (92% Li). The polar vibrations' mean frequency, weighted by what each adds and taken over inverse squares, is 514 cm⁻¹.", "The lowest optical vibration's kinetic energy is 48% Si and 45% N, and the highest one's 83% N and 16% Si."]}, "run_times": {"this_property": ["r²SCAN DFPT Γ-point phonons, permittivity and Born charges with their ground state (12 atoms, 96 k-points, further k-points of its own for the field's response): 46 s on 4 vCPUs (Intel Xeon 6975P-C)."]}}